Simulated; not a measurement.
{"formula": "BaFe12O19", "space_group": "P6_3/mmc", "property": "the electronic and static permittivities, Born charges and optical vibrations at Γ", "method": {"name": "the dielectric response, starting from the crystal as relaxed in HSE06", "program": "our DFT code", "as_run": ["Our DFT code calculated the response to a field and the vibrations at Γ by perturbation theory in HSE06, for the relaxed crystal, in its magnetic order. The force constants come from a coarser k-mesh than usual, on which soft polar vibrations come out too soft."], "in_general": "Perturbation theory gives the electronic permittivity and, except in most magnets, the Born charges. Where it can't take the ground state's functional, another stands in. Harmonic vibrations give the ions' part. Against measurements, r²SCAN's electronic permittivity was typically 5% off (HSE06's 2%), at worst 31% high or 66% low, and the top frequency 3%. Across 120 crystals, r²SCAN's static permittivity was typically 4% off below 20, and 21% above. Our DFT code gives the electrons' response and force constants. A repeat uses VASP. Our own scripts take slopes where runs give only forces or Berry phases, impose symmetry and sum rules, find the modes, and apply Gonze and Lee's formulas."}, "notes": ["Our DFT code calculated the response to a field and the vibrations at Γ by perturbation theory in HSE06, for the relaxed crystal, in its magnetic order. The force constants come from a coarser k-mesh than usual, on which soft polar vibrations come out too soft."], "caution": "Some of these results are doubtful; see the notes after them.", "values": {"electronic_permittivity": null, "static_permittivity": null, "refractive_index": null, "birefringence": null, "lowest_optical_vibration_at_Γ_in_cm⁻¹": null, "highest_vibration_at_Γ_without_the_longitudinal_shift_in_cm⁻¹": null, "highest_vibration_at_Γ_with_the_longitudinal_shift_in_cm⁻¹": null}, "structure": {"cell": {"a": 5.89, "c": 23.167}, "sites": [["Ba", "2c", "1/3", "2/3", 0.25], ["Fe", "2a", 0, 0, 0], ["Fe", "2b", 0, 0, 0.25], ["Fe", "4f", "1/3", "2/3", 0.5271], ["Fe", "4f", "1/3", "2/3", 0.6903], ["Fe", "12k", 0.1687, 0.3374, 0.1083], ["O", "4e", 0, 0, 0.1505], ["O", "4f", "1/3", "2/3", 0.0547], ["O", "6h", 0.8184, 0.6368, 0.25], ["O", "12k", 0.1569, 0.3138, 0.5518], ["O", "12k", 0.4978, -0.0044, 0.1492]], "relaxed_in": "HSE06", "starting_structure": "a measured one from the Crystallography Open Database"}, "notes_on_the_results": {"notes": ["This tool's values are printed only as calculated, and are too unsure to count as results. It has a soft vibration that may be polar, which may need a finer k-mesh than is used for a cell of this size.", "Electronic permittivity ε∞, with the ions held: 5.76 in the plane of a and b and 5.14 along c, with a mean of 5.55. Well below the gap and above the vibrations, the mean gives a refractive index of 2.356, and the birefringence is 0.133, with the lower index for a field along c.", "Born charges in e, as means over directions, with their range over an element's sites: Ba +2.83, Fe +3.34 to +4.49, O −2.74 to −2.31.", "The static permittivity is too unsure to count as a result. A vibration at Γ is imaginary, at 68i cm⁻¹, so in HSE06 the crystal would distort, unless zero-point motion or heat holds it. The ions' response holds only at a minimum. Moving the atoms along the vibration at 68i cm⁻¹ would lower the space group to P6_3mc. From the electrons and the real vibrations alone, the static permittivity would be 20.0 in the plane of a and b and 18.9 along c, with a mean of 19.7.", "Optical vibrations at Γ, without the longitudinal shift, run from 68i to 733 cm⁻¹, and number 189. Other imaginary ones lie at 40i cm⁻¹. The lowest one's kinetic energy is 90% Fe, and the highest one's 99% O. With the field that a long polar wave brings, the polar vibrations reach 708 cm⁻¹ at most, so the highest frequency is still the 733 of one that isn't polar.", "By site, the lowest vibration's kinetic energy is 89% Fe2."], "on_the_method": {"caveats": ["This tool's values are printed only as calculated, and are too unsure to count as results. It has a soft vibration that may be polar, which may need a finer k-mesh than is used for a cell of this size.", "The static permittivity is too unsure to count as a result. A vibration at Γ is imaginary, at 68i cm⁻¹, so in HSE06 the crystal would distort, unless zero-point motion or heat holds it.", "Other imaginary ones lie at 40i cm⁻¹."]}}, "run_times": {"this_calculation": ["Our DFT code, HSE06 DFPT Γ-point phonons with their ground state (64 atoms, 9 k-points, spin-polarised): 2.7 h on 32 vCPUs (AMD EPYC).", "Our DFT code, HSE06 single point (64 atoms, 16 k-points, spin-polarised): 2.6 min on 16 vCPUs (AMD EPYC).", "Our DFT code, HSE06 DFPT permittivity and Born charges with their ground state (64 atoms, 16 k-points, spin-polarised): 5.1 h on 32 vCPUs (AMD EPYC).", "Together these used 252 vCPU-hours."]}}